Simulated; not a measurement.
{"formula": "Ba2MgAs2", "space_group": "Cmc2_1", "property": "point defect", "of": {"defect": "Ba vacancy", "site": ["Ba", "4a", 0, 0.0422, 0]}, "method": {"name": "r²SCAN+rVV10 supercell at one k-point, searched from several starting structures in PBEsol, corrected for its size, and set against HSE06's band edges", "program": "VASP 6.6.1, with our DFT code for the band edges and the permittivity, and pydefect 0.10.1 for the correction", "known_error": "This sort of defect wasn't checked systematically, but donors' levels deeper than 0.1 eV were 0.4 eV from measured ones on average, and anion vacancies' 0.6 eV, and localised holes were up to 0.8 eV too deep; formation energies were 0.5 eV off for Schottky and Frenkel pairs, nearly all in halides, and a like calculation of neutral oxygen vacancies was 0.8 eV off."}, "notes": ["Charges from +4 to −2 were calculated, in a supercell of 50 atoms whose images lie 12.1 Å apart. There, at one mean-value k-point, away from Γ, VASP relaxed 27 defect structures with PBEsol, and then, with r²SCAN+rVV10, the best at each charge that the defect held. A relaxation stops, often at its first step in the second functional, once it is predicted to gain under 4 meV more in the first or 8 meV in the second, and that gain is counted. One that runs out of steps may have up to 50 meV left. The size correction (after Kumagai and Oba) uses a static permittivity of 15.2 to 15.7 by axis. Of two sites it is on the one that is lowest at a charge of −2, by 0.26 eV in PBEsol. Its other charges were started only there, and on another site its levels may differ.", "At a charge of 0 or above, the vacancy's holes can bond the anions around it in many ways. So further starting structures brought those anions together, or moved one towards the empty site. The most promising new structures, if any, were also relaxed in r²SCAN+rVV10, and count where it finds them clearly lower. A still lower one isn't ruled out.", "Only the nearest neighbours are listed, so longer bonds may be left out.", "The remaining notes are on the crystal's structure and ground state.", "The gap in r²SCAN+rVV10 is typically 20 to 30% too narrow, by our tests."], "caution": "Some of these results are doubtful; see the notes after them.", "structure": {"cell": {"a": 4.58, "b": 17.3, "c": 8.138}, "sites": [["Ba", "4a", 0, 0.0422, 0], ["Ba", "4a", 0, 0.2037, 0.3275], ["Mg", "4a", 0, 0.4072, 0.1411], ["As", "4a", 0, 0.168, 0.7135], ["As", "4a", 0, 0.4437, 0.8031]], "relaxed_in": "r²SCAN+rVV10", "starting_structure": "a calculated one from the Open Quantum Materials Database"}, "values": {"host_band_gap_eV": 1.46, "stable_charges": null, "transition_levels": [{"charges": "0/-1", "above_valence_band_eV": null, "below_conduction_band_eV": null}, {"charges": "-1/-2", "above_valence_band_eV": 0.24, "below_conduction_band_eV": 1.22}], "formation_energy_with_fermi_level_at_valence_band_top_eV": {"0": null, "-1": 3.43, "-2": 3.67}, "formation_energy_with_fermi_level_in_mid_gap_eV": 2.21, "growth_for_these_energies": {"favours_the_defect": "most", "chemical_potentials_from_elements_at_0_K_eV": {"Ba": -1.54}, "in_equilibrium_with": ["solid BaMg₂As₂ from the Materials Project", "solid Ba₅As₄ (structure by analogy)"]}, "opposite_growth": {"chemical_potentials_from_elements_at_0_K_eV": {"Ba": -0.45}, "in_equilibrium_with": ["solid Ba₂₀As₁₃ from the Materials Project", "solid Ba₂Mg₁₇ from the Materials Project"], "adds_to_formation_energy_eV": 1.08}, "unpaired_electrons": {"-1": 1, "-2": 0}}, "ground_state": {"method": "r²SCAN+rVV10", "program": "our DFT code", "energy_above_hull_meV_per_atom": 0, "magnetic_order": "none"}, "notes_on_the_results": {"notes": ["Aligned by the mean electrostatic potential, HSE06's valence-band top lies 0.23 eV below r²SCAN+rVV10's, and its conduction-band bottom 0.12 eV above r²SCAN+rVV10's, whose gap is 1.11 eV with the supercell's settings. Unless it is said below, a deep level stays put while those edges move, so its depth changes by that edge's shift.", "The level (0/−1) isn't given: a further hole may well be held like the one before it, but this method can't show how deeply. At the level (−1/−2) the hole is localised on a pair of As that were 4.60 Å apart, though it is at the point of spreading. Its energy is taken from the orbital that it empties, in the distorted cell with that orbital filled, since r²SCAN would spread it out, and moves with the valence-band top from r²SCAN to HSE06. In our tests holes that spread this far over their neighbours came out 0.2 to 0.3 eV too deep in a cell of the usual size. So this acceptor may really be shallow.", "At a charge of −2, its 5 nearest As (at first 3.19 to 3.37 Å away) move about 0.05 Å outwards, its 4 nearest Mg (at first 3.47 to 3.81 Å away) move about 0.25 Å inwards, and its nearest Ba (at first 3.86 Å away) moves about 0.5 Å inwards. At a charge of +2, one As atom nearby moves 2.6 Å, into the empty site, and then has 2 As at 2.55 Å. At a charge of −1 the defect has the localised hole. It is shared by two As, which close from 4.60 to 4.21 Å and hold 38% and 22% of its orbital.", "At a charge of 0 it or the atoms near it can rearrange, but the best such structure that was found misses being stable by 0.24 eV where it comes nearest: one As atom nearby moves 1.0 Å towards the site, and then has 2 Mg at 2.60 to 2.76 Å, 1 As at 2.72 Å and 1 Ba at 3.62 Å, while one other As atom moves 1.0 Å towards the site.", "The following capture's numbers are only for information, and aren't settled, since the carrier is loosely trapped, and in GaN such a one's emission came out 0.8 eV too low. At a charge of −1 the defect can capture an electron from the conduction-band bottom, which frees 1.22 eV. The atoms then move, by 3.9 amu^½ Å in mass-weighted distance, and give 0.46 eV to phonons, so the emission peaks at 0.76 eV. Of that relaxation, 0.11 eV is the correction for the cell's size, mostly for the ions' polarisation beyond it. The motion and its forces are only those within the cell. By the forces that set off that motion, the phonons' mean energy is 17 meV, and so the Huang–Rhys factor is 27. That makes the band 0.21 eV wide at half its height in the cold, and 0.37 eV at 300 K. The two states' parabolas cross 0.32 eV up, which is the classical barrier to capture without light. Any error in HSE06's gap passes into these energies.", "These further numbers aren't settled. By r²SCAN+rVV10's own states, at +4, +3, +2, +1, 0 and −2, without the trapped one, (+2/−2) lies 0.21 eV above the valence-band top.", "Whether a charge more positive than 0 is stable isn't known, since that turns on an energy that this method can't give.", "These numbers aren't settled, and are only for information. The charges that came out stable are +2, −1 and −2. With the Fermi level at the valence-band top, the formation energy came out at 3.54 eV at a charge of +4, 2.83 eV at +2, 3.61 eV at +1 and 3.40 eV or less at 0. A bound isn't a run's energy, but that of the next charge with a weakly bound carrier added. Counted from the valence-band top, the runs put the level (+2/−1) at 0.20 eV.", "Another form of this crystal is 2 meV per atom lower, so this one may be unstable to a distortion that this supercell can't hold."]}, "run_times": {"this_property": ["Our DFT code, r²SCAN single point, 2 runs (10 atoms): 12 s (36 k-points) and 25 s (144 k-points) on 4 vCPUs (AMD EPYC).", "Our DFT code, r²SCAN single point with band energies, 2 runs (10 atoms, 36 k-points): 18 s (bands at 17 k-points) and 36 s (bands at 62 k-points) on 4 vCPUs (AMD EPYC).", "Our DFT code, HSE06 single point with band energies (10 atoms, 48 k-points, bands at 2 k-points): 2.8 min on 16 vCPUs (AMD EPYC).", "Our DFT code, r²SCAN single point with band energies (10 atoms, 80 k-points, bands at 4 k-points): 18 s on 4 vCPUs (AMD EPYC).", "Our DFT code, r²SCAN DFPT Γ-point phonons, permittivity and Born charges with their ground state (10 atoms, 80 k-points, further k-points of its own for the field's response): 79 s on 16 vCPUs (AMD EPYC).", "pydefect, finite-size charge corrections, 33 runs: 2 to 4 s each on 4 vCPUs, summing to 86 s.", "Its runs, timed or not, include those on the perfect crystal, and any on an element, but not those behind its hull of competing phases."]}}